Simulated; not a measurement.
{"formula": "CH8BLiN2O", "space_group": "C2/c", "property": "electric field gradients and quadrupole couplings", "method": {"name": "r²SCAN+rVV10", "program": "dft", "known_error": "In our tests on 74 crystals, 83 quadrupole couplings of various elements lay typically 10% from the measured ones, and within 25% four times in five, though small ones can be far off."}, "notes": ["The gradients are for atoms at rest. Vzz is the tensor's principal value of largest size. A coupling is the size of eQVzz/h, for the isotope's tabulated quadrupole moment Q (Stone, IAEA, INDC(NDS)-0833, 2021). A site's number counts its element's sites in the structure's order.", "Our tests had no ²H, and no ¹⁴N in a molecule. Where water or a CH₃, NH₃ or NH₄ group turns, a measured coupling is an average, and can be far smaller.", "The remaining notes are on the crystal's structure and ground state.", "The gap in r²SCAN+rVV10 is typically 20 to 30% too narrow, by our tests."], "caution": "Some of these results are doubtful; see the notes after them.", "structure": {"cell": {"a": 14.417, "b": 5.739, "c": 13.198, "beta": 119.12}, "sites": [["Li", "4e", 0, 0.2176, 0.25], ["Li", "4e", 0, 0.7491, 0.25], ["B", "8f", 0.1364, 0.4756, 0.3779], ["C", "8f", 0.103, -0.0057, 0.6343], ["O", "8f", 0.0437, 0.0145, 0.6788], ["N", "8f", 0.1204, 0.1746, 0.5811], ["N", "8f", 0.1501, 0.2111, 0.1377], ["H", "8f", 0.0512, 0.5007, 0.3769], ["H", "8f", 0.0727, 0.3147, 0.5618], ["H", "8f", 0.1362, 0.4131, 0.7985], ["H", "8f", 0.1491, 0.2697, 0.3648], ["H", "8f", 0.1585, 0.3235, 0.2005], ["H", "8f", 0.1647, 0.1592, 0.5412], ["H", "8f", 0.2083, 0.4592, 0.9704], ["H", "8f", 0.2054, 0.2177, 0.1115]], "relaxed_in": "r²SCAN+rVV10", "starting_structure": "a calculated one from the Materials Cloud three-dimensional crystals database, as copied in the data set Massive Atomic Diversity"}, "values": {"sites": {"Li1": {"Vzz_1e21_V_per_m2": -0.071, "asymmetry": 0.03, "isotope": "7Li", "quadrupole_coupling_size_MHz": 0.069, "highest_NQR_line_MHz": 0.034}, "Li2": {"Vzz_1e21_V_per_m2": 0.093, "asymmetry": 0.91, "isotope": "7Li", "quadrupole_coupling_size_MHz": 0.09, "highest_NQR_line_MHz": 0.051}, "B": {"Vzz_1e21_V_per_m2": -0.31, "asymmetry": 0.81, "Vzz_axis": "at 13° to the line to its nearest atom, an H", "isotope": "11B", "quadrupole_coupling_size_MHz": 0.3, "highest_NQR_line_MHz": 0.165}, "C": {"Vzz_1e21_V_per_m2": 2.91, "asymmetry": 0.01}, "O": {"Vzz_1e21_V_per_m2": 12.6, "asymmetry": 0.85, "isotope": "17O", "quadrupole_coupling_size_MHz": 7.83, "highest_NQR_line_MHz": 2.12}, "N1": {"Vzz_1e21_V_per_m2": -8.49, "asymmetry": 0.21, "isotope": "14N", "quadrupole_coupling_size_MHz": 4.2, "highest_NQR_line_MHz": 3.37}, "N2": {"Vzz_1e21_V_per_m2": -8.29, "asymmetry": 0.25, "isotope": "14N", "quadrupole_coupling_size_MHz": 4.1, "highest_NQR_line_MHz": 3.33}, "H1": {"Vzz_1e21_V_per_m2": 1.71, "asymmetry": 0.06, "isotope": "2H", "quadrupole_coupling_size_MHz": 0.118, "highest_NQR_line_MHz": 0.09}, "H2": {"Vzz_1e21_V_per_m2": 3.79, "asymmetry": 0.16, "isotope": "2H", "quadrupole_coupling_size_MHz": 0.262, "highest_NQR_line_MHz": 0.207}, "H3": {"Vzz_1e21_V_per_m2": 1.73, "asymmetry": 0.12, "isotope": "2H", "quadrupole_coupling_size_MHz": 0.119, "highest_NQR_line_MHz": 0.093}, "H4": {"Vzz_1e21_V_per_m2": 1.74, "asymmetry": 0.09, "isotope": "2H", "quadrupole_coupling_size_MHz": 0.12, "highest_NQR_line_MHz": 0.093}, "H5": {"Vzz_1e21_V_per_m2": 3.55, "asymmetry": 0.18, "isotope": "2H", "quadrupole_coupling_size_MHz": 0.246, "highest_NQR_line_MHz": 0.195}, "H6": {"Vzz_1e21_V_per_m2": 3.55, "asymmetry": 0.18, "isotope": "2H", "quadrupole_coupling_size_MHz": 0.245, "highest_NQR_line_MHz": 0.195}, "H7": {"Vzz_1e21_V_per_m2": 1.87, "asymmetry": 0.04, "isotope": "2H", "quadrupole_coupling_size_MHz": 0.129, "highest_NQR_line_MHz": 0.098}, "H8": {"Vzz_1e21_V_per_m2": 3.53, "asymmetry": 0.19, "isotope": "2H", "quadrupole_coupling_size_MHz": 0.244, "highest_NQR_line_MHz": 0.195}}}, "ground_state": {"method": "r²SCAN+rVV10", "program": "dft", "energy_above_hull_meV_per_atom": 270, "magnetic_order": "none"}, "notes_on_the_results": {"notes": ["By Löwdin's projections, B's p orbital along the axis of Vzz holds 1.02 electrons, and the two across it 0.95 each on average. These counts move charge from anions to cations, so they compare only between sites with like neighbours, and to about 0.03 electron. In our tests an imbalance of under 0.2 electron followed the gradient poorly.", "Where the asymmetry is near 1, Vzz's sign and axis say little."]}, "run_times": {"this_property": ["r²SCAN+rVV10 single point with electric field gradients (56 atoms, 100 k-points): 12 s on 16 vCPUs (AMD EPYC).", "r²SCAN+rVV10 single point (56 atoms, 100 k-points): 23 s on 16 vCPUs (AMD EPYC).", "Together these used 9.3 vCPU-minutes."]}}